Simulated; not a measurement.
{"material": "P6₃/mmc Er(0001) on R32 Ni₃Se₂(10-11)", "family": "joints between two conductors", "design": {"substrate": "Ni3Se2", "film": "Er", "fit": 1}, "method": "One abrupt interface between two stoichiometric slabs in vacuum, at 0 K, with the film strained to the substrate. Indices are on the axes of each space group's standard setting. Each crystal was relaxed beforehand in r²SCAN+rVV10 in VASP. The learned potential PET-MAD ranked its faces and endings, and with D3 chose the arrangement, and but for magnetic metals and some other magnets set the film's thinning and inner displacements and each slab's far face, which DFT holds as they are. r²SCAN+rVV10 in our DFT code (PAW, 480 eV, dipole correction) relaxed up to 6 Å on each side of the interface, and the same atoms of each slab alone, for up to three pairs of endings. The values are those of the pair with the highest work of separation less the cost of its two cuts, which is the potential's less what the bare slabs gain in DFT.", "check_against_measurements": {"summary": "The works were compared with published values for 30 pairs. The 6 pairs of solid elements, whose values rest on estimated surface energies, were 0.27 J/m² off (root mean square), but the 24 of a metal on a carbide, nitride or boride, mostly measured as liquid drops and then raised by 28% (the median by which the solid metals' calculated surface energies exceed their liquids' measured surface tensions), were 1.3 J/m² too high on average, and their differences hardly beat predicting none (1.15 against 1.26 J/m²). The work functions of 41 faces, nearly all of elements, were 0.31 eV off, and 0.11 eV too low on average. Works between other compounds, and the distance, are unchecked. About a fifth of the library was added after this comparison: most of its magnets, ordered alloys and semimetals, every crystal of over 24 atoms, and those with Pr, Nd or a noble gas.", "properties": {"work of separation": {"bar": "missed, with an error in a change of 1.18 J/m², against a bar of 0.45 and 1.44 for predicting no change", "least_change_taken_as_resolved": "1.45 J/m²"}, "contact potential": {"bar": "missed, with an error in a change of 0.41 eV, against a bar of 0.30 and 0.82 for predicting no change", "least_change_taken_as_resolved": "0.45 eV"}}}, "known_limit": "Where our DFT code holds a lanthanide's 4f shell in the core, it uses pslibrary's PAW files with an added f projector. That projector was set by agreement with VASP, so a repeat in VASP isn't wholly independent.", "warnings": ["The 4f electrons of Er are held in the core, as for a trivalent atom, by pslibrary's PAW files with an added f projector that was set by agreement with VASP.", "Nothing tests how far the two crystals would react in time, or whether this interface could be grown. Other faces, endings or oxygen contents can give very different values."], "substrate": {"formula": "Ni3Se2", "space_group": "R32", "lattice_lengths_A": [5.96, 5.96, 7.173], "face": "(10-11)", "cells_in_the_ending": 1, "outer_planes_before_relaxing": "NiSe, Ni at 1.1 Å, NiSe at 2.1 Å", "on_the_relaxed_bare_face": "each element's outermost atom lies at a depth of 0.0 Å for Se and 0.3 Å for Ni", "bare_work_function_eV": 4.63}, "film": {"formula": "Er", "space_group": "P6_3/mmc", "lattice_lengths_A": [3.568, 3.568, 5.516], "face": "(0001)", "cells_in_the_ending": 1, "outer_planes_before_relaxing": "Er, Er at 2.8 Å", "note": "The lattice lengths are the unstrained crystal's, and the bare levels the strained film's.", "bare_work_function_eV": 3.49}, "fit": "5 cells of Er(0001) on 3 of Ni₃Se₂(10-11), with [1-100] along [1-210], in 52.7 Å² and 70 atoms; the film is strained by −0.9% and −3.6% in the plane and +2.0% along its normal", "values": {"work_of_separation_J_per_m2": 3.05, "shortest_distance_across_A": 2.63, "contact_potential_eV": -1.15}, "standard_errors": {}, "definitions": {"work_of_separation_J_per_m2": "The energy to part the interface into two relaxed slabs, with the film still strained.", "shortest_distance_across_A": "The shortest distance between an atom of the substrate and one of the film.", "contact_potential_eV": "The film's work function less the substrate's, on the bare faces that join."}, "search": ["the learned potential PET-MAD, with D3's dispersion, relaxed 32 placings, and has a work of separation of 3.02 J/m² for this one", "Ni₃Se₂ ends, before relaxing and in one cell of its face, in NiSe, Ni at 1.1 Å, NiSe at 2.1 Å", "Er ends, before relaxing and in one cell of its face, in Er, Er at 2.8 Å", "the potential has no spin, and was given Y in place of Er"], "other_endings": [], "bonding": "shortest distance across 2.63 Å (Er–Ni, the film's atom first); contacts within 1.17 times their covalent radii and 0.7 Å of both atoms' shortest: Er–Ni 19.0 per nm² at 2.63–3.39 Å, Er–Se 17.1 per nm² at 2.73–3.22 Å", "structure": {"cell_A": [[-4.238, 4.19, 0.0], [-4.093, -8.379, 0.0], [0.0, 0.0, 38.4]], "symbols": "Se Ni Ni Ni Se Se Ni Ni Ni Se Se Ni Ni Ni Se Se Ni Ni Ni Se Se Ni Ni Ni Se Se Ni Ni Ni Se Se Ni Ni Ni Se Se Ni Ni Ni Se Se Ni Ni Ni Se Er Er Er Er Er Er Er Er Er Er Er Er Er Er Er Er Er Er Er Er Er Er Er Er Er", "substrate_atoms": 45, "positions_from_the_learned_potential_A": [[-3.19, -3.33, 6.98], [-4.18, 2.94, 7.29], [-5.33, 0.89, 8.13], [-3.21, -0.03, 9.22], [-1.16, -1.19, 9.25], [-3.13, -3.15, 11.27], [-4.28, 3.1, 11.3], [-5.29, 0.99, 12.34], [-3.19, -0.05, 13.37], [-1.1, -1.12, 13.42], [-3.15, -3.13, 15.42], [-4.22, 3.11, 15.47], [-5.24, 0.99, 16.49], [-3.07, -4.15, 17.57], [-1.13, -1.2, 17.57], [-3.24, 0.86, 6.98], [-4.09, -5.44, 7.29], [-1.14, 0.89, 8.13], [-7.36, -4.22, 9.22], [-5.3, -5.38, 9.25], [-3.17, 1.04, 11.27], [-4.19, -5.28, 11.3], [-1.1, 0.99, 12.34], [-7.32, -4.22, 13.39], [-5.25, -5.32, 13.43], [-3.1, 1.06, 15.42], [-4.15, -5.28, 15.5], [-1.01, 0.97, 16.6], [-3.12, -0.02, 17.52], [-5.08, -5.41, 17.77], [-7.38, -3.33, 6.98], [-4.13, -1.25, 7.29], [-5.28, -3.3, 8.13], [-3.17, -4.22, 9.22], [-5.35, -1.19, 9.25], [-7.32, -3.15, 11.27], [-4.23, -1.09, 11.3], [-5.24, -3.2, 12.34], [-3.16, -4.24, 13.37], [-5.32, -1.12, 13.41], [-7.23, -3.17, 15.52], [-4.23, -1.08, 15.46], [-5.21, -3.21, 16.78], [-7.32, -4.34, 17.72], [-5.26, -1.04, 17.66], [-3.62, -2.06, 31.42], [-1.7, -1.47, 28.59], [-3.62, -2.04, 25.64], [-1.65, -1.49, 22.58], [-3.45, -2.16, 19.46], [-6.11, -4.57, 31.42], [-4.18, -3.98, 28.59], [-6.11, -4.56, 25.64], [-4.14, -3.94, 22.76], [-6.14, -4.46, 20.17], [-2.75, -5.41, 31.42], [-5.06, -0.63, 28.59], [-2.75, -5.4, 25.64], [-5.01, -0.69, 22.61], [-2.8, -5.54, 19.86], [-4.5, 1.3, 31.42], [-2.57, 1.89, 28.59], [-4.5, 1.31, 25.64], [-2.6, 1.87, 22.74], [-4.41, 1.23, 19.57], [-1.14, 0.46, 31.42], [-7.54, -3.14, 28.59], [-1.14, 0.47, 25.64], [-7.62, -3.09, 22.85], [-1.13, 0.59, 19.71]], "relaxed_positions_A": [[-3.19, -3.33, 6.98], [-4.18, 2.94, 7.29], [-5.33, 0.89, 8.13], [-3.21, -0.03, 9.22], [-1.16, -1.19, 9.25], [-3.13, -3.15, 11.27], [-4.28, 3.1, 11.3], [-5.29, 0.99, 12.34], [-3.19, -0.04, 13.37], [-1.09, -1.11, 13.42], [-3.12, -3.12, 15.44], [-4.18, 3.14, 15.48], [-5.22, 1.03, 16.54], [-3.06, -4.12, 17.61], [-1.07, -1.15, 17.58], [-3.24, 0.86, 6.98], [-4.09, -5.44, 7.29], [-1.14, 0.89, 8.13], [-7.36, -4.22, 9.22], [-5.3, -5.38, 9.25], [-3.17, 1.04, 11.27], [-4.19, -5.28, 11.3], [-1.1, 0.99, 12.34], [-7.32, -4.21, 13.39], [-5.25, -5.31, 13.43], [-3.09, 1.07, 15.43], [-4.12, -5.26, 15.51], [-1.01, 1.01, 16.6], [-3.1, -0.02, 17.55], [-5.08, -5.37, 17.74], [-7.38, -3.33, 6.98], [-4.13, -1.25, 7.29], [-5.28, -3.3, 8.13], [-3.17, -4.22, 9.22], [-5.35, -1.19, 9.25], [-7.32, -3.15, 11.27], [-4.23, -1.09, 11.3], [-5.24, -3.2, 12.34], [-3.16, -4.22, 13.38], [-5.31, -1.12, 13.42], [-7.22, -3.15, 15.51], [-4.21, -1.06, 15.47], [-5.2, -3.18, 16.8], [-7.32, -4.24, 17.78], [-5.23, -1.02, 17.65], [-3.63, -2.12, 31.14], [-1.7, -1.53, 28.32], [-3.63, -2.11, 25.37], [-1.63, -1.53, 22.52], [-3.47, -2.12, 19.51], [-6.11, -4.63, 31.14], [-4.19, -4.04, 28.32], [-6.11, -4.62, 25.37], [-4.1, -4.0, 22.63], [-6.14, -4.54, 20.15], [-2.75, -5.47, 31.14], [-5.06, -0.69, 28.32], [-2.75, -5.46, 25.37], [-5.02, -0.75, 22.52], [-2.82, -5.62, 19.75], [-4.51, 1.23, 31.14], [-2.58, 1.82, 28.32], [-4.5, 1.24, 25.37], [-2.6, 1.81, 22.63], [-4.48, 1.19, 19.57], [-1.14, 0.39, 31.14], [-7.55, -3.21, 28.32], [-1.14, 0.41, 25.37], [-7.61, -3.13, 22.72], [-1.16, 0.54, 19.73]], "largest_force_eV_per_A": 0.032}, "run_times": ["structure search with the learned potential PET-MAD and D3 (70 atoms): 74 s on 16 vCPUs (Intel Xeon).", "r²SCAN+rVV10 relaxation of a slab in our DFT code, 3 runs (25 to 70 atoms): 22 to 417 s each on 16 vCPUs (AMD EPYC, Intel Xeon).", "r²SCAN+rVV10 single point of a slab in our DFT code, 3 runs (25 to 70 atoms): 29 to 334 s each on 16 vCPUs (Intel Xeon)."]}